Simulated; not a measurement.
{"formula": "LaMg8Al4", "space_group": "I4/mmm", "property": "Bader charges", "method": {"name": "r²SCAN, with Bader's analysis of the density", "program": "our DFT code", "known_error": "In our tests on over 100 crystals, our DFT code's and VASP's mean charges of an element differed by 0.01 e in the median, and by about 0.3 e at most, in perchlorates, where our DFT code's match a calculation with all the electrons."}, "notes": ["A Bader charge is not an oxidation state: in a salt it's usually smaller, and in an alloy it also counts how the atoms share the space.", "Our own script averages the atoms' charges, and gives any maximum of the density on a bond between two like atoms of a non-metal or metalloid to those atoms.", "Electrons between the atoms, as in an electride, count as an atom's unless the density has a maximum there."], "caution": "Some of these results are doubtful; see the notes after them.", "values": {"mean_charges_e": {"La": 1.09, "Mg": null, "Al": -2.52}, "mean_basin_volumes_Å3": {"La": 28.0, "Mg": 9.7, "Al": 41.2}, "electrons_outside_the_atoms_per_formula_unit": null}, "structure": {"cell": {"a": 9.887, "c": 5.713}, "sites": [["La", "2a", 0, 0, 0], ["Mg", "8i", 0.3508, 0, 0], ["Mg", "8j", 0.2842, 0.5, 0], ["Al", "8f", 0.25, 0.25, 0.25]], "relaxed_in": "r²SCAN", "starting_structure": "a calculated one from the Materials Project"}, "ground_state": {"method": "r²SCAN", "program": "our DFT code", "energy_above_hull_meV_per_atom": 28, "magnetic_order": "none"}, "notes_on_the_results": {"notes": ["The density has maxima away from the nuclei, whose 0.81 electrons per formula unit belong to no atom.", "Some are so faint that a small change of the density could remove them. Mg has +1.22 e with them and about +1.12 without, so its charge is not settled.", "The basins leave out 3% of the cell, where the density is under 0.001 electrons per bohr³ or belongs to no atom."]}, "run_times": {"this_property": ["Our DFT code, r²SCAN single point with Bader charges (13 atoms, 320 k-points): 33 s on 4 vCPUs (AMD EPYC)."]}}